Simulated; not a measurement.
{"formula": "YMnO3", "space_group": "P6_3cm", "property": "relaxed structure and ground state", "method": {"name": "PBEsol", "program": "VASP 6.6.1", "in_general": "The crystal is relaxed with density functional theory in VASP, a plane-wave PAW code, using PBEsol, a GGA functional, with spin. DFT starts from a learned potential's guess (PET-MAD or PET-OMat) where that lies near the starting structure, and from the starting structure too where the guess goes far. A few collinear magnetic orders are tried wherever a moment survives, and the relaxation keeps the starting symmetry unless such an order lowers it. All this is at 0 K, for perfectly ordered crystals, without zero-point energy, spin–orbit coupling, a Hubbard U or long-range dispersion forces. VASP gives the energies, forces and stresses, and our own optimiser moves the atoms and the cell, with the stress corrected for the finite cutoff."}, "values": {"volume_Å3_per_atom": 12.08, "density_g_per_cm3": 5.27, "formation_energy_eV_per_atom": -2.709, "band_gap_eV": 0.54, "least_direct_gap_eV": 0.55, "magnetic_order": "ferrimagnetic", "net_spin_moment_μB_per_formula_unit": 1.33, "largest_atomic_spin_moment_μB": 3.0}, "structure": {"cell": {"a": 6.055, "c": 11.413}, "sites": [["Y", "2a", 0, 0, 0], ["Y", "4b", "1/3", "2/3", 0.0483], ["Mn", "6c", 0.3341, 0, 0.2781], ["O", "2a", 0, 0, 0.2999], ["O", "4b", "1/3", "2/3", 0.2594], ["O", "6c", 0.3044, 0, 0.1155], ["O", "6c", 0.3613, 0, 0.4404]], "relaxed_in": "PBEsol", "starting_structure": "a measured one from the Crystallography Open Database", "before_relaxation": {"space_group": "P6_3cm", "cell": {"a": 6.139, "c": 11.407}, "sites": [["Y", "2a", 0, 0, 0], ["Y", "4b", "1/3", "2/3", 0.0408], ["Mn", "6c", 0.3352, 0, 0.2743], ["O", "2a", 0, 0, 0.2961], ["O", "4b", "1/3", "2/3", 0.2557], ["O", "6c", 0.3083, 0, 0.1116], ["O", "6c", 0.3587, 0, 0.4371]]}}, "measured": ["Measured at 293 K: a = 6.139 Å and c = 11.407 Å (Acta Crystallographica C, 2001; COD 2011820). The relaxed volume is 2.7% smaller. In the measured cell, the relaxed fractional coordinates put every atom within 0.05 Å of its measured place."], "notes_on_the_results": {"notes": ["Relaxed YMnO₃: space group P6_3cm, 30 atoms in the primitive cell, 12.08 Å³ per atom, 5.27 g/cm³", "Neighbours: Y1 and Y2 have 7 O at 2.25 to 2.41 Å. Mn has 5 O (2 at 1.86, 2 at 2.03 and 1 at 2.04 Å) [MnO₅ trigonal bipyramid]. O1 and O2 have 3 Mn at 2.03 to 2.04 Å and 1 Y at 2.28 to 2.41 Å. O3 and O4 have 1 Mn at 1.86 Å and 3 Y at 2.25 to 2.30 Å. The shortest Y–Mn distance is 3.24 Å, Mn–Mn 3.49 Å and Y–Y 3.50 Å.", "Formation energy: −2.709 eV per atom, from hcp Y (space group P6_3/mmc), α-Mn (space group I-43m, taken as ferrimagnetic, unlike the real metal) and O₂ molecules.", "Magnetism: undecided, since the lowest states are too close to rank with confidence. One has opposed spins and no net moment, and the results here are for another, which is ferrimagnetic, with a net moment of 1.33 μB per formula unit (μ₀M = 0.257 T). Spins are opposed in 2/3 of the Mn–Mn pairs at 3.50 Å. The moments within atomic spheres, whose radii are about 0.4 of each atom's shortest bond and so grow with it, are Mn 3.00 and −2.88; O3 0.03 and −0.03; O4 0.04 and −0.03 μB.", "This is the lowest state found from 12 collinear starts. On the structure relaxed from parallel spins, rougher runs with fewer k-points give the states these energies in meV per Mn, by the share of Mn–Mn pairs that are opposed: 2/3 at 3.53 Å and 1/3 at 6.03 Å, −75; 2/3 at 3.53 Å and 5/9 at 6.03 Å, −75; this order (2/3 at 3.53 Å and 4/9 at 6.03 Å), −75; 2/3 at 3.53 Å and 2/3 at 6.03 Å, −74; parallel, 0. With each relaxed and with the full k-points, this state lies 82 meV per Mn below parallel spins. The order that is lowest in the list ends 2.4 meV per Mn above this one. The gap depends on the order: in PBEsol and on the same k-points, the other state, with opposed spins and no net moment, has a gap that is 0.05 eV narrower. The list leaves out further states, from −51 up. In the list, the state at 0 is a metal.", "Band gap (PBEsol): 0.54 eV, indirect, from a point near k = (0.33, 0, 0) to Γ. Both edges belong to the majority spin. The least direct gap within one spin is 0.55 eV, at Γ. Here k is in the reciprocal axes of the conventional cell."], "on_the_method": {"caveats": ["Its ground state is ferrimagnetic by opposed spins, unequal in size or number, on sites that are all alike in the starting structure."]}}, "run_times": {"this_calculation": ["VASP, PBEsol single point, 22 runs (spin-polarised): from 3.0 min (30 atoms, 18 k-points, light settings) to 2.0 h (60 atoms, 54 k-points) on 32 vCPUs, summing to 8.0 h.", "The learned potential PET-OMat, finite-difference Hessian to precondition DFT's relaxation, 4 runs: from 11 s (30 atoms) to 21 s (60 atoms) on 4 vCPUs (AMD EPYC), summing to 67 s.", "VASP, PBEsol relaxation, 4 runs (spin-polarised): from 35 min (30 atoms, 75 k-points, 5 steps) to 3.5 h (60 atoms, 16 k-points, 10 steps) on 32 vCPUs, summing to 7.9 h.", "VASP, PBEsol single point with band energies (30 atoms, 108 k-points, bands at 126 k-points, spin-polarised): 84 min on 32 vCPUs (Intel Xeon).", "Together these used 553 vCPU-hours."]}}